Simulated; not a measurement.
{"molecule": "MoCl5(SMe2)", "what": "The cross section and rate for the ionisation of pentachloro(dimethyl sulfide)molybdenum by electrons, with its polarisability, in the gas", "formula": "C2H6Cl5MoS", "ligands": {"SMe2": "dimethyl sulfide"}, "about": "Each species is calculated as one molecule in vacuum, in its lowest form found. Molecules are chosen to fill series, and some have never been made.", "series": ["The ions of MCl5(SMe2), in the gas", "The ions of MoCl5L (L neutral), in the gas"], "method": {"structure": "The lowest form found of the neutral, a doublet, from starts that the learned potential OrbMol-v2 proposed. It was relaxed in ωB97X-D3(BJ), in PySCF.", "cross_section": "The binary-encounter-Bethe (BEB) model of Kim and Rudd (Phys. Rev. A 50, 3954), a formula with no fitted constant, on the binding and kinetic energies of Hartree–Fock orbitals from PySCF 2.15.1. Those are in def2-TZVP. The level with the largest share (72%) of the orbital that ωB97X-D3(BJ)'s ion lacks is moved to ωB97M-V's vertical ionisation energy, as is any that lies above that, and the others keep Hartree–Fock's energies, which are often too deep. The rates depend strongly on those levels, so they're rougher than the peak. It's the total over all the ions that a collision gives, but leaves out excitation followed by autoionisation. Orbitals of like energies are listed together. Atoms beyond Ne have that basis uncontracted, and SBKJC core potentials, after Huo and Kim (Chem. Phys. Lett. 319, 576). Ionisation from those cores is left out.", "on_G₀W₀'s_levels": "The same sum, on ωB97X-D3(BJ)'s orbitals in that basis, with their binding energies from PySCF's G₀W₀ (density-fitted, by analytic continuation), and with no level moved. Each estimates a band of the photoelectron spectrum, without spin–orbit coupling, though beyond about 20 eV a real band often breaks up into satellites. Levels that DFT puts deeper than 40 eV only keep DFT's energies, and are marked so. A level's make-up is Löwdin's, in the free atoms' orbitals. Each spin has levels of its own, which only roughly stand for the ion's multiplets.", "dipole_and_polarisability": "ωB97M-V without its VV10 term, in PySCF, with all electrons in x2c-TZVPPall and diffuse functions. The polarisability is the electronic part alone, from the dipole in small static fields."}, "checks_against_measurements": ["On 1 measured peak cross section of a transition metal's compound, BEB on Hartree–Fock's levels is off by 0.30 Å² (2.0%), but that is too few to judge. BEB on G₀W₀'s levels is off by 9.7%.", "The rates, and the cross sections away from the peak, aren't checked.", "On 23 measured first photoelectron bands of transition metals' compounds (mostly closed shells), G₀W₀ is off by a mean of 0.25 eV (2.6%) and at most 0.7 eV, which passes the limit of 5% that was set beforehand. Their deeper levels aren't checked.", "On 16 measured polarisabilities (of hydrides, halides, three metallocenes and OsO4), ωB97M-V is off by a mean of 0.31 Å³ (3.6%), which passes the limit of 6% that was set beforehand, as do its trends. It had no case like this one, so this counts as unchecked."], "doubts": ["Some of these results are doubtful; see the notes after them."], "vertical_ionisation_energy_eV": {"ωB97M-V": 8.98, "PBE0-D3(BJ)": 8.6, "r²SCAN-D4": 8.22, "B2GP-PLYP-D3(BJ)": 8.18}, "Hartree–Fock_orbitals_[binding_eV,kinetic_eV,electrons]": [[11.2, 24.3, 2], [11.6, 26.0, 3], [11.6, 37.9, 1, "moved to the ionisation energy"], [12.1, 25.2, 4], [12.3, 25.7, 5], [12.7, 24.9, 2], [13.9, 24.8, 4], [14.2, 23.2, 3], [14.9, 25.4, 4], [15.0, 28.5, 1], [15.1, 23.1, 1], [15.5, 27.0, 4], [16.4, 30.1, 2], [16.4, 33.2, 1], [16.7, 27.8, 2], [17.0, 25.7, 1], [17.4, 34.7, 1], [17.9, 23.1, 4], [23.5, 25.8, 2], [27.1, 34.1, 2], [29.1, 15.9, 4], [29.5, 16.2, 4], [30.1, 16.4, 2], [30.9, 19.4, 2], [54.3, 51.0, 2], [56.0, 50.8, 2], [57.2, 50.9, 2], [87.6, 33.4, 2], [307.2, 435.9, 4]], "BEB_cross_section_Å²": {"10 eV": 0.0781, "12 eV": 0.401, "15 eV": 3.05, "20 eV": 9.59, "30 eV": 18.7, "50 eV": 26.3, "70 eV": 27.7, "100 eV": 26.9, "200 eV": 21.1, "500 eV": 12.2, "1000 eV": 7.35}, "its_peak": {"eV": 72, "Å²": 27.7}, "BEB_rate_coefficient_for_Maxwellian_electrons_m³_per_s": {"kT = 2 eV": {"value": 4.6e-16, "with_the_methods'_highest_and_lowest_ionisation_energies": [4.6e-16, 5.4e-16]}, "kT = 3 eV": {"value": 4.4e-15, "with_the_methods'_highest_and_lowest_ionisation_energies": [4.4e-15, 4.8e-15]}, "kT = 5 eV": {"value": 3.3e-14, "with_the_methods'_highest_and_lowest_ionisation_energies": [3.3e-14, 3.4e-14]}, "kT = 10 eV": {"value": 1.8e-13, "with_the_methods'_highest_and_lowest_ionisation_energies": [1.8e-13, 1.9e-13]}}, "on_G₀W₀'s_levels": {"G₀W₀_levels_[binding_eV,kinetic_eV,electrons,make-up]": [[9.0, 46.8, 1, "56% Cl 3p, 42% Mo 4d"], [10.3, 24.7, 2, "57% S 3p, 32% Cl 3p"], [10.5, 26.4, 3, "100% Cl 3p"], [11.0, 25.4, 6, "97% Cl 3p"], [11.2, 25.8, 3, "93% Cl 3p"], [11.6, 25.5, 2, "60% Cl 3p, 20% S 3p"], [12.5, 24.9, 3, "90% Cl 3p"], [12.8, 24.6, 4, "75% Cl 3p"], [13.4, 26.0, 3, "66% Cl 3p, 24% Mo 4d"], [13.5, 31.5, 1, "43% Cl 3p, 42% Mo 4d"], [13.7, 26.9, 2, "64% Cl 3p, 24% Mo 4d"], [13.9, 29.4, 2, "51% C 2p, 21% H 1s"], [13.9, 29.6, 2, "44% Cl 3p, 27% Mo 4d"], [14.0, 24.7, 1, "65% Cl 3p"], [14.4, 30.7, 2, "64% Cl 3p, 28% Mo 4d"], [15.3, 26.8, 2, "55% C 2p, 32% H 1s"], [15.7, 26.1, 2, "50% C 2p, 22% H 1s"], [16.4, 23.2, 4, "50% C 2p, 24% H 1s"], [20.8, 27.0, 2, "28% S 3s, 24% H 1s"], [23.8, 34.9, 2, "52% C 2s, 33% H 1s"], [24.2, 16.1, 4, "91% Cl 3s"], [24.6, 16.3, 4, "93% Cl 3s"], [25.1, 15.9, 2, "74% Cl 3s"], [26.3, 19.8, 2, "36% S 3s, 26% C 2s"], [48.4, 50.6, 2, "98% Mo 4p", "DFT's"], [49.5, 50.6, 4, "98% Mo 4p", "DFT's"], [76.5, 33.5, 2, "98% Mo 4s", "DFT's"], [281.1, 435.5, 4, "99% C 1s", "DFT's"]], "BEB_cross_section_Å²": {"10 eV": 0.0619, "12 eV": 1.27, "15 eV": 5.56, "20 eV": 13.6, "30 eV": 24.1, "50 eV": 32.0, "70 eV": 33.1, "100 eV": 31.6, "200 eV": 24.3, "500 eV": 13.9, "1000 eV": 8.34}, "its_peak": {"eV": 68, "Å²": 33.1}, "BEB_rate_coefficient_for_Maxwellian_electrons_m³_per_s": {"kT = 2 eV": 8.3e-16, "kT = 3 eV": 7.2e-15, "kT = 5 eV": 4.8e-14, "kT = 10 eV": 2.4e-13}, "agreement": "Its first level, at 9.05 eV, is 1% above ωB97M-V's vertical ionisation energy without its spin–orbit shift. Its peak is 19% above that on Hartree–Fock's levels, and its rate at kT = 3 eV is 62% above theirs."}, "in_ωB97M-V": {"dipole_moment_D": 5.33, "mean_polarisability_Å³": 25.8}, "atoms_in_ωB97X-D3(BJ)_Å": "Mo 0.000 0.000 0.000; Cl -1.776 1.150 -0.726; Cl 1.465 1.574 -0.832; Cl -1.331 -1.673 0.864; Cl 0.454 -1.314 -1.774; Cl 0.115 0.972 2.057; C 1.597 -2.025 2.481; S 2.065 -1.295 0.915; C 3.264 -0.086 1.469; H 1.170 -1.264 3.147; H 2.492 -2.480 2.928; H 0.849 -2.798 2.272; H 4.089 -0.621 1.959; H 3.634 0.440 0.581; H 2.798 0.631 2.157", "notes_on_the_results": {"doubts": ["ωB97M-V lies 0.38 eV outside the other functionals' range for the vertical ionisation energy, so the main value is unsure. In smaller compounds of transition metals where it did so, CCSD(T) usually lay towards the others."]}, "run_times": ["ωB97X-D3(BJ) relaxations of a neutral species, with its vibrations, and its single points in four functionals and with spin–orbit coupling, and its ions at that structure, its Hartree–Fock orbitals and its dipole in small fields, in PySCF (15 atoms): 2,860 s on 16 vCPUs (AMD EPYC).", "ωB97X-D3(BJ) single points of a neutral and its cation, with the neutral's Hartree–Fock orbitals and G0W0 levels, in PySCF (15 atoms): 730 s on 16 vCPUs (Intel Xeon)."]}